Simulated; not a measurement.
{"formula": "BaTb2ZnO5", "space_group": "Pnma", "property": "electronic permittivity and Born charges", "method": {"name": "HSE06 perturbation theory, with the ions held, on the structure from r²SCAN", "program": "our DFT code", "known_error": "In our tests of HSE06 on 19 crystals without moments, the electronic permittivity was typically 2% from the measured one, and at worst 35% too low, but no tested crystal had 4f in the core."}, "notes": ["The indices and the reflectance, at normal incidence, hold well below the gap and above the vibrations, and the polarisability is by Clausius and Mossotti's relation. A single permittivity is a mean over directions, and the single index and the reflectance follow from the mean electronic permittivity. The principal indices are listed lowest first, and the birefringence is their spread.", "Tensors have x along a and y in the plane of a and b, and a Born tensor is that of the atom at its site's listed position, with a row for each direction of the field. An element's sites are numbered in the structure's order.", "The structure's stability wasn't tested in HSE06.", "The remaining notes are on the crystal's structure and ground state.", "Tb is calculated as trivalent, with its 4f electrons held in the core, so their moment and levels are left out. Its PAW file is pslibrary's, regenerated with an added f projector that was set by agreement with VASP.", "Tb's filled 4f level can really lie above the anions' bands, and narrow the gap greatly.", "The gap in r²SCAN is usually too narrow, unless a real 4f level lies inside it."], "caution": "Some of these results are doubtful; see the notes after them.", "values": {"electronic_permittivity": 4.03, "refractive_index": 2.01, "principal_refractive_indices": [1.996, 2.007, 2.016], "birefringence": 0.019, "reflectance_below_the_gap": 0.112, "electronic_polarisability_Å3_per_formula_unit": 15.1, "electronic_permittivity_tensor": [[4.06, 0, 0], [0, 4.03, 0], [0, 0, 3.98]], "born_charges_e": [{"site": "Ba", "mean": 2.77, "tensor": [[2.86, 0, 0.13], [0, 2.87, 0], [0.11, 0, 2.59]]}, {"site": "Tb1", "mean": 3.71, "tensor": [[3.64, 0, -0.07], [0, 3.72, 0], [-0.07, 0, 3.77]]}, {"site": "Tb2", "mean": 3.81, "tensor": [[3.96, 0, 0.01], [0, 3.69, 0], [0.1, 0, 3.78]]}, {"site": "Zn", "mean": 2.11, "tensor": [[2.05, 0, -0.31], [0, 2.35, 0], [-0.29, 0, 1.92]]}, {"site": "O1", "mean": -2.48, "tensor": [[-2.57, 0, -0.04], [0, -2.06, 0], [-0.02, 0, -2.82]]}, {"site": "O2", "mean": -2.44, "tensor": [[-2.58, -0.13, -0.16], [-0.16, -2.61, -0.02], [-0.09, 0, -2.14]]}, {"site": "O3", "mean": -2.51, "tensor": [[-2.39, -0.28, 0.17], [-0.27, -2.68, -0.46], [0.18, -0.43, -2.48]]}]}, "structure": {"cell": {"a": 12.373, "b": 5.727, "c": 7.092}, "sites": [["Ba", "4c", 0.1, 0.25, 0.0768], ["Tb", "4c", 0.2077, 0.25, 0.6197], ["Tb", "4c", 0.4254, 0.25, 0.9], ["Zn", "4c", 0.3495, 0.25, 0.309], ["O", "4c", 0.3997, 0.25, 0.5727], ["O", "8d", 0.0657, 0.5037, 0.6665], ["O", "8d", 0.2248, 0.0022, 0.3572]], "relaxed_in": "r²SCAN", "starting_structure": "a measured one from the Crystallography Open Database"}, "ground_state": {"method": "r²SCAN", "program": "our DFT code", "energy_above_hull_meV_per_atom": 0, "magnetic_order_without_4f_moments": "none"}, "notes_on_the_results": {"notes": ["The field's k-mesh was a little too coarse. So HSE06's response is corrected by two thirds of the change that r²SCAN shows from that mesh to a converged one, since HSE06's electronic permittivity changed by about that share in our tests. Uncorrected, the mean electronic permittivity is 3.99."]}, "run_times": {"this_property": ["Our DFT code, HSE06 single point (36 atoms, 6 k-points): 2.1 min on 16 vCPUs (Intel Xeon).", "Our DFT code, HSE06 DFPT permittivity and Born charges with their ground state (36 atoms, 6 k-points): 23 min on 16 vCPUs (Intel Xeon).", "Our DFT code, r²SCAN DFPT permittivity and Born charges with their ground state, 2 runs (36 atoms): 2.5 min (6 k-points) and 8.3 min (16 k-points, 72-point k-mesh for the field's response in a reduced basis) on 16 vCPUs.", "Together these used 9.6 vCPU-hours."]}}